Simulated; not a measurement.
{"formula": "C12H20O5", "space_group": "C2", "property": "electric field gradients and quadrupole couplings", "method": {"name": "r²SCAN+rVV10", "program": "dft", "known_error": "In our tests on 74 crystals, 83 quadrupole couplings of various elements lay typically 10% from the measured ones, and within 25% four times in five, though small ones can be far off."}, "notes": ["The gradients are for atoms at rest. Vzz is the tensor's principal value of largest size. A coupling is the size of eQVzz/h, for the isotope's tabulated quadrupole moment Q (Stone, IAEA, INDC(NDS)-0833, 2021). A site's number counts its element's sites in the structure's order.", "Our tests had no ²H. Where water or a CH₃, NH₃ or NH₄ group turns, a measured coupling is an average, and can be far smaller.", "The remaining notes are on the crystal's structure and ground state.", "In a crystal of molecules, the gap in r²SCAN+rVV10 was typically 35 to 45% narrower than by G₀W₀ in our tests."], "caution": "Some of these results are doubtful; see the notes after them.", "structure": {"cell": {"a": 16.637, "b": 4.856, "c": 15.941, "beta": 113.89}, "sites": [["C", "4c", 0.0652, 0, 0.2506], ["C", "4c", 0.1059, 0.3623, 0.6697], ["C", "4c", 0.1042, 0.9347, 0.1809], ["C", "4c", 0.1218, 0.443, 0.8328], ["C", "4c", 0.1167, 0.8721, 0.3451], ["C", "4c", 0.1294, 0.5237, 0.992], ["C", "4c", 0.1341, 0.4412, 0.5921], ["C", "4c", 0.1568, 0.5111, 0.7611], ["C", "4c", 0.1694, 0.59, 0.9238], ["C", "4c", 0.1901, 0.0838, 0.2037], ["C", "4c", 0.208, 0.9842, 0.387], ["C", "4c", 0.2243, 0.3357, 0.6116], ["H", "4c", 0.0015, 0.6058, 0.6213], ["H", "4c", -0.0025, 0.9243, 0.2248], ["H", "4c", 0.0519, 0.4942, 0.805], ["H", "4c", 0.0617, 0.5994, 0.9675], ["H", "4c", 0.0444, 0.101, 0.3925], ["H", "4c", 0.0627, 0.223, 0.2583], ["H", "4c", 0.0588, 1.0087, 0.1133], ["H", "4c", 0.0866, 0.3353, 0.5311], ["H", "4c", 0.1096, 0.7814, 0.517], ["H", "4c", 0.1153, 0.1402, 0.6809], ["H", "4c", 0.1263, 0.2195, 0.8439], ["H", "4c", 0.1138, 0.7139, 0.1766], ["H", "4c", 0.1198, 0.6486, 0.3376], ["H", "4c", 0.1671, 0.6126, 0.0595], ["H", "4c", 0.1273, 0.3008, 0.0014], ["H", "4c", 0.1571, 0.7333, 0.75], ["H", "4c", 0.1677, 0.8128, 0.9119], ["H", "4c", 0.2157, 0.2017, 0.405], ["H", "4c", 0.2389, 0.5321, 0.9525], ["H", "4c", 0.2341, 0.1203, 0.6322], ["O", "4c", 0.0143, 0.4128, 0.6402], ["O", "4c", 0.0683, 0.9129, 0.4017], ["O", "4c", 0.1241, 0.7301, 0.5807], ["O", "4c", 0.2003, 0.3282, 0.2189], ["O", "4c", 0.2463, 0.4116, 0.7953]], "relaxed_in": "r²SCAN+rVV10", "starting_structure": "a measured one from the Crystallography Open Database"}, "values": {"sites": {"C1": {"Vzz_1e21_V_per_m2": -0.8, "asymmetry": 0.75}, "C2": {"Vzz_1e21_V_per_m2": 3.7, "asymmetry": 0.3}, "C3": {"Vzz_1e21_V_per_m2": -1.15, "asymmetry": 0.61}, "C4": {"Vzz_1e21_V_per_m2": 0.47, "asymmetry": 0.99}, "C5": {"Vzz_1e21_V_per_m2": 3.98, "asymmetry": 0.11}, "C6": {"Vzz_1e21_V_per_m2": 0.56, "asymmetry": 0.95}, "C7": {"Vzz_1e21_V_per_m2": 3.22, "asymmetry": 0.21}, "C8": {"Vzz_1e21_V_per_m2": 4.6, "asymmetry": 0.23}, "C9": {"Vzz_1e21_V_per_m2": -0.5, "asymmetry": 0.6}, "C10": {"Vzz_1e21_V_per_m2": -3.75, "asymmetry": 0.94}, "C11": {"Vzz_1e21_V_per_m2": 2.22, "asymmetry": 0.7}, "C12": {"Vzz_1e21_V_per_m2": 3.03, "asymmetry": 0.42}, "H1": {"Vzz_1e21_V_per_m2": 3.4, "asymmetry": 0.15, "isotope": "2H", "quadrupole_coupling_size_MHz": 0.235, "highest_NQR_line_MHz": 0.185}, "H2": {"Vzz_1e21_V_per_m2": 2.76, "asymmetry": 0.03, "isotope": "2H", "quadrupole_coupling_size_MHz": 0.19, "highest_NQR_line_MHz": 0.144}, "H3": {"Vzz_1e21_V_per_m2": 2.77, "asymmetry": 0.01, "isotope": "2H", "quadrupole_coupling_size_MHz": 0.192, "highest_NQR_line_MHz": 0.144}, "H4": {"Vzz_1e21_V_per_m2": 2.79, "asymmetry": 0.03, "isotope": "2H", "quadrupole_coupling_size_MHz": 0.193, "highest_NQR_line_MHz": 0.146}, "H5": {"Vzz_1e21_V_per_m2": 3.27, "asymmetry": 0.15, "isotope": "2H", "quadrupole_coupling_size_MHz": 0.226, "highest_NQR_line_MHz": 0.178}, "H6": {"Vzz_1e21_V_per_m2": 2.73, "asymmetry": 0.04, "isotope": "2H", "quadrupole_coupling_size_MHz": 0.189, "highest_NQR_line_MHz": 0.143}, "H7": {"Vzz_1e21_V_per_m2": 2.75, "asymmetry": 0.03, "isotope": "2H", "quadrupole_coupling_size_MHz": 0.19, "highest_NQR_line_MHz": 0.144}, "H8": {"Vzz_1e21_V_per_m2": 2.56, "asymmetry": 0.05, "isotope": "2H", "quadrupole_coupling_size_MHz": 0.177, "highest_NQR_line_MHz": 0.135}, "H9": {"Vzz_1e21_V_per_m2": 3.53, "asymmetry": 0.16, "isotope": "2H", "quadrupole_coupling_size_MHz": 0.244, "highest_NQR_line_MHz": 0.193}, "H10": {"Vzz_1e21_V_per_m2": 2.6, "asymmetry": 0.06, "isotope": "2H", "quadrupole_coupling_size_MHz": 0.18, "highest_NQR_line_MHz": 0.138}, "H11": {"Vzz_1e21_V_per_m2": 2.72, "asymmetry": 0.04, "isotope": "2H", "quadrupole_coupling_size_MHz": 0.188, "highest_NQR_line_MHz": 0.143}, "H12": {"Vzz_1e21_V_per_m2": 2.63, "asymmetry": 0.03, "isotope": "2H", "quadrupole_coupling_size_MHz": 0.182, "highest_NQR_line_MHz": 0.138}, "H13": {"Vzz_1e21_V_per_m2": 2.62, "asymmetry": 0.06, "isotope": "2H", "quadrupole_coupling_size_MHz": 0.181, "highest_NQR_line_MHz": 0.139}, "H14": {"Vzz_1e21_V_per_m2": 2.76, "asymmetry": 0.03, "isotope": "2H", "quadrupole_coupling_size_MHz": 0.191, "highest_NQR_line_MHz": 0.144}, "H15": {"Vzz_1e21_V_per_m2": 2.8, "asymmetry": 0.03, "isotope": "2H", "quadrupole_coupling_size_MHz": 0.193, "highest_NQR_line_MHz": 0.146}, "H16": {"Vzz_1e21_V_per_m2": 2.62, "asymmetry": 0.05, "isotope": "2H", "quadrupole_coupling_size_MHz": 0.181, "highest_NQR_line_MHz": 0.138}, "H17": {"Vzz_1e21_V_per_m2": 2.74, "asymmetry": 0.03, "isotope": "2H", "quadrupole_coupling_size_MHz": 0.189, "highest_NQR_line_MHz": 0.143}, "H18": {"Vzz_1e21_V_per_m2": 2.84, "asymmetry": 0.07, "isotope": "2H", "quadrupole_coupling_size_MHz": 0.196, "highest_NQR_line_MHz": 0.15}, "H19": {"Vzz_1e21_V_per_m2": 2.76, "asymmetry": 0.02, "isotope": "2H", "quadrupole_coupling_size_MHz": 0.191, "highest_NQR_line_MHz": 0.144}, "H20": {"Vzz_1e21_V_per_m2": 2.72, "asymmetry": 0.07, "isotope": "2H", "quadrupole_coupling_size_MHz": 0.188, "highest_NQR_line_MHz": 0.144}, "O1": {"Vzz_1e21_V_per_m2": -16.6, "asymmetry": 0.86, "Vzz_axis": "at 88° to the line to its nearest atom, an H", "isotope": "17O", "quadrupole_coupling_size_MHz": 10.3, "highest_NQR_line_MHz": 2.77}, "O2": {"Vzz_1e21_V_per_m2": -15.6, "asymmetry": 0.9, "Vzz_axis": "at 89° to the line to its nearest atom, an H", "isotope": "17O", "quadrupole_coupling_size_MHz": 9.68, "highest_NQR_line_MHz": 2.6}, "O3": {"Vzz_1e21_V_per_m2": -16.2, "asymmetry": 0.99, "isotope": "17O", "quadrupole_coupling_size_MHz": 10.1, "highest_NQR_line_MHz": 2.66}, "O4": {"Vzz_1e21_V_per_m2": -14.0, "asymmetry": 0.02, "Vzz_axis": "at 88° to its shortest bond (to C)", "isotope": "17O", "quadrupole_coupling_size_MHz": 8.64, "highest_NQR_line_MHz": 2.59}, "O5": {"Vzz_1e21_V_per_m2": 15.7, "asymmetry": 0.38, "Vzz_axis": "at 33° to its shortest bond (to C)", "isotope": "17O", "quadrupole_coupling_size_MHz": 9.73, "highest_NQR_line_MHz": 2.84}}}, "ground_state": {"method": "r²SCAN+rVV10", "program": "dft", "energy_above_hull_meV_per_atom": 158, "magnetic_order": "none"}, "notes_on_the_results": {"notes": ["By Löwdin's projections, O1's p orbital along the axis of Vzz holds 1.92 electrons, and the two across it 1.50 each on average; O3's p orbital along the axis of Vzz holds 1.92 electrons, and the two across it 1.51 each on average; O5's p orbital along the axis of Vzz holds 1.27 electrons, and the two across it 1.71 each on average. These counts move charge from anions to cations, so they compare only between sites with like neighbours, and to about 0.03 electron. In our tests such counts followed large changes of a gradient, but not always those of about 10%.", "Where the asymmetry is near 1, Vzz's sign and axis say little.", "The remaining notes are on the crystal's structure and ground state.", "Its volume ends 6% smaller than in the measured structure from which it began. The calculation leaves out thermal and zero-point expansion."]}, "run_times": {"this_property": ["r²SCAN+rVV10 single point with electric field gradients (74 atoms, 100 k-points): 34 s on 16 vCPUs (AMD EPYC).", "r²SCAN+rVV10 single point (74 atoms, 100 k-points): 53 s on 16 vCPUs (AMD EPYC).", "Together these used 23 vCPU-minutes."]}}